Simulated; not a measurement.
{"formula": "Nb6GaAl", "space_group": "Pm-3", "property": "plasma frequency and Fermi velocity", "method": {"name": "r²SCAN", "program": "The DFT code and BoltzTraP2 26.3.1", "known_error": "In our tests on 28 metals, its plasma frequencies missed the measured ones by 13% in the median and were mostly too high, most of all in the magnets Fe and FeSn, at 1.7 and 2.6 times the measured."}, "notes": ["BoltzTraP2 interpolated the bands from 589 irreducible k-points. The sums over the Fermi surface are at 300 K, without spin–orbit coupling. The plasma frequency is Drude's, unscreened. All electrons are taken to have one mean free path λ, which isn't calculated. Correlations that make electrons heavier are left out."], "structure": {"cell": {"a": 5.172}, "sites": [["Nb", "6f", 0.2529, 0, 0.5], ["Ga", "1a", 0, 0, 0], ["Al", "1b", 0.5, 0.5, 0.5]], "relaxed_in": "r²SCAN", "starting_structure": "a calculated one from the Materials Project"}, "values": {"plasma_frequency_eV": 4.27, "rms_fermi_velocity_1e5_m_per_s": 2.88, "resistivity_times_mean_free_path_1e-16_ohm_m2": 8.45}, "ground_state": {"method": "r²SCAN", "program": "dft", "energy_above_hull_meV_per_atom": 37, "magnetic_order": "none"}, "notes_on_the_results": {"notes": ["On their own k-mesh, these sums have 1.45 states per eV and atom at the Fermi level."]}, "run_times": {"this_property": ["r²SCAN single point with band energies, 2 runs (8 atoms, 432 k-points): 9 s (bands at 45 k-points) and 12 s (bands at 90 k-points) on 4 vCPUs (AMD EPYC).", "r²SCAN single point with band energies, 5 runs (8 atoms, 432 k-points): from 6 s to 12 s (both of those: bands at 320 k-points) on 16 vCPUs (AMD EPYC), summing to 48 s.", "BoltzTraP2, band interpolation and Boltzmann transport, 4 runs (8 atoms): from 4 s (8 bands, 45 irreducible k-points) to 7 s (10 bands, 589 irreducible k-points) on 4 vCPUs (AMD EPYC), summing to 21 s.", "Together these used 16 vCPU-minutes."]}}